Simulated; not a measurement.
{"formula": "SnCO3", "space_group": "Pnma", "property": "spin–orbit splittings at the band edges", "method": {"name": "r²SCAN with spin–orbit coupling", "program": "dft", "known_error": "In our tests on 11 semiconductors with no atom heavier than tellurium, r²SCAN's split-off energies were typically 5% under the measured ones (in Carrier and Wei, arXiv:cond-mat/0403409), while its gaps are usually too narrow, and its spin splittings have had only one test against measurement (Sakano et al., arXiv:1205.3005)."}, "notes": ["The bands, and so the gap, were made self-consistent with spin–orbit coupling, with no atom moved.", "The crystal has an inversion, which with time reversal keeps every level twofold, so no band's spins are split.", "Coordinates of k are in the reciprocal axes of the conventional cell.", "The remaining notes are on the crystal's structure and ground state.", "The gap in r²SCAN is typically 20 to 30% too narrow, by our tests."], "caution": "The crystal's structure or ground state is in some doubt; see the notes after the results.", "structure": {"cell": {"a": 5.628, "b": 5.173, "c": 9.712}, "sites": [["Sn", "4c", 0.1442, 0.25, 0.1176], ["C", "4c", 0.1858, 0.25, 0.8316], ["O", "4c", 0.2079, 0.25, 0.7049], ["O", "8d", 0.174, 0.0381, 0.9068]], "relaxed_in": "r²SCAN", "starting_structure": "a calculated one from the Alexandria database"}, "values": {"r²SCAN_gap_without_the_coupling_eV": 2.99, "r²SCAN_gap_with_the_coupling_eV": 2.96, "valence_top_at": "near k = (0, 0.49, 0)", "conduction_bottom_at": "near k = (0.15, 0, 0)", "valence_spin_splitting_meV": 0, "valence_spin_splitting_coefficient_α_eV_Å": 0, "conduction_spin_splitting_meV": 0, "conduction_spin_splitting_coefficient_α_eV_Å": 0}, "ground_state": {"method": "r²SCAN", "program": "dft", "energy_above_hull_meV_per_atom": 194, "magnetic_order": "none"}, "notes_on_the_results": {"notes": ["Without the coupling, neither edge is a threefold level that lies clear of the other bands, so no split-off energy is given.", "The remaining notes are on the crystal's structure and ground state.", "The crystal's relaxation moved far from the starting structure.", "Another structure of this formula, one built by analogy with a form of PbCO₃, in space group Pnma too but with its atoms arranged differently, lies 37 meV per atom below the crystal."]}, "run_times": {"this_property": ["r²SCAN+SOC single point with band energies (20 atoms, 36 k-points, with a search for the band edges over many further k-points): 21 s on 16 vCPUs (Intel Xeon)."]}}